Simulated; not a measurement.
{"material": "amorphous SiO₂/largely crystalline HfO₂ with an oxide layer of 50% La and 50% Na", "family": "dipole layers between amorphous silica and largely crystalline hafnia", "design": {"dopant": "Na", "codopant": "La", "share": 50}, "added_cations_1e14_per_cm2": {"La": 3.63, "Na": 3.63}, "method": "Learned potentials made this structure. NEP89 quenched the two films, and PET-MAD relaxed them, and then, with every mass set to 25 u, melted the middle of the stack at 5000 K, held it at 3200 K for 4.5 ps, cooled it to 1400 K in 9 ps and then to 100 K, and relaxed it. r²SCAN at 500 eV (PAW, Γ point, dipole correction) then relaxed it for up to 12 steps, towards 0.12 eV/Å. Atoms tagged 0 stayed where the potentials put them, and those tagged 2 moved as one body. The undoped stacks' and crystalline oxides' values were calculated beforehand in the DFT code, with the same PAW files. A threshold shift is the vacuum step of a blank, which is the same stack with a layer of HfO₂, less this stack's.", "check_against_measurements": "This method missed its check: for six elements, differences between mean shifts were 0.32 V off, where 0.25 was allowed and predicting no change gives 0.44. That supports a large change's direction, and not its size. The other quantities are unchecked. No measured shift was compared for Na.", "limits": "There is no silicon channel, gate metal or fixed charge, and the layer was put at the interface by hand. The potentials have no explicit long-range electrostatics. PET-MAD's energies favour large dipoles more than r²SCAN's do, so it probably exaggerates differences between layers. The slab's free faces can set its gap. The melt's height is fixed by an assumed volume for each oxide, which the added thickness mostly repeats.", "note": "This is one small glass. Its step scatters from glass to glass by 0.6 to 1.2 V, depending on the layer, so only the mean of many is a prediction. A state's shares are as the DFT code divides it among the atoms, and another division would give other shares.", "zero_of_the_shifts": "The blank only adds HfO₂ to HfO₂, which should shift nothing, yet its vacuum step lies 0.26 ± 0.05 V from that of the stack with no layer, for an unknown cause. So the zero of these shifts is unsure by about that much, and those from the blank were mostly more negative than the measured ones.", "threshold_shift_of_all_cells_V": {"mean": -1.167, "standard_error": 0.083, "cells": 125, "mean_from_the_stack_with_no_layer": -0.897}, "r2SCAN": {"vacuum_step_hafnia_less_silica_eV": -0.464, "slab_gap_eV": 4.265, "highest_filled_state_shares": {"Si": 0.0, "O": 0.94, "Hf": 0.04, "Na": 0.01, "La": 0.0}, "lowest_empty_state_shares": {"Si": 0.09, "O": 0.59, "Hf": 0.1, "Na": 0.11, "La": 0.11}, "threshold_shift_V": -1.152, "largest_force_left_eV_per_angstrom": 0.056, "dopants": {"La": {"effective_coordination_number": 5.73, "oxygen_bond_angstrom": 2.437, "share_of_its_oxygens_on_Si": 0.45, "share_of_its_oxygens_on_Hf": 0.6}, "Na": {"effective_coordination_number": 3.59, "oxygen_bond_angstrom": 2.317, "share_of_its_oxygens_on_Si": 0.71, "share_of_its_oxygens_on_Hf": 0.29}}, "Si_O_Si_bridges": 44, "oxygens_on_one_Si": 8, "O_O_bonds": 0}, "structure_from_the_learned_potentials": {"cell_angstrom": [10.5, 10.5, 29.0], "elements": "Si O Si O O O O O O Si O O O O Si Si O Si O Si O O O O Si O Si Si O O Si O O Si Si Si O O O Si O Si O O O Si Si Si Si O O O O O O O O O O O Si Si O O Si O O Si O O O O Hf O O O O O O O O O O O Hf Hf Hf O Hf O O O O O Hf Hf O O Hf O Hf O O O Hf O O O O Hf Hf O O Hf O O O O Hf Hf O O Hf Hf O O Hf O O Hf O O O Hf Hf O O O Hf O Hf O Hf O O Na O O Na La O O O O La Na La Na O La", "tags": "1110101011001010111000011000011000001001101011011110011011100010000111001111212221121112122211122121222212112221222121112112111221111221122122221111111111111111", "positions_angstrom": [[2.783, 8.82, 12.099], [10.408, 1.115, 10.526], [1.058, 6.846, 13.466], [9.895, 1.526, 6.289], [6.732, 3.009, 12.761], [2.95, 8.216, 5.567], [1.347, 5.798, 14.613], [3.954, 6.67, 8.991], [10.077, 0.372, 14.052], [0.696, 9.693, 14.013], [7.539, 0.433, 5.52], [5.524, 9.154, 5.492], [0.429, 6.396, 12.038], [8.316, 4.594, 7.932], [6.757, 9.176, 10.986], [4.426, 3.384, 8.814], [2.919, 2.925, 12.82], [7.186, 4.645, 9.076], [2.084, 2.329, 10.508], [0.412, 2.685, 6.832], [1.203, 8.597, 7.478], [1.874, 0.763, 8.456], [1.94, 2.366, 6.415], [6.888, 6.13, 9.691], [7.866, 6.441, 10.944], [10.326, 4.081, 6.267], [7.068, 9.426, 5.962], [8.041, 10.284, 8.561], [0.317, 2.795, 8.46], [3.032, 8.698, 10.468], [3.437, 2.409, 11.412], [9.375, 7.399, 7.512], [2.1, 6.208, 7.061], [9.219, 7.242, 5.895], [4.06, 9.236, 6.221], [2.875, 1.327, 7.266], [1.586, 9.864, 12.565], [3.12, 4.274, 8.486], [8.546, 5.795, 5.57], [7.804, 3.901, 11.981], [5.523, 8.627, 10.119], [1.636, 7.568, 6.288], [7.74, 7.984, 11.41], [5.764, 4.244, 8.461], [7.538, 3.668, 10.331], [4.939, 0.149, 12.802], [8.265, 1.59, 6.397], [4.168, 8.264, 9.299], [0.251, 6.577, 10.452], [4.522, 3.148, 10.423], [7.564, 10.255, 10.078], [0.289, 7.352, 5.362], [3.415, 0.221, 6.222], [9.27, 5.979, 10.274], [2.519, 7.424, 12.897], [9.588, 9.929, 8.226], [9.344, 3.587, 12.23], [6.396, 10.11, 12.264], [4.123, 9.263, 12.899], [7.849, 1.303, 7.976], [10.303, 8.498, 8.275], [2.657, 5.803, 8.536], [1.454, 5.878, 9.634], [7.112, 9.356, 7.594], [8.732, 4.411, 6.388], [4.313, 8.902, 7.772], [8.168, 8.371, 5.36], [0.95, 1.673, 9.477], [0.184, 8.148, 13.969], [0.1, 8.081, 9.819], [4.19, 2.051, 7.912], [7.878, 3.098, 5.896], [6.125, 2.092, 19.498], [9.262, 3.097, 17.629], [1.966, 8.195, 17.837], [0.845, 8.357, 20.034], [0.838, 4.237, 23.639], [2.869, 2.921, 17.57], [4.34, 4.238, 23.639], [0.839, 9.486, 23.639], [9.591, 1.828, 21.63], [6.381, 3.269, 17.713], [0.901, 3.118, 19.313], [7.84, 9.485, 23.638], [7.902, 10.112, 18.063], [0.826, 9.657, 18.561], [5.889, 7.046, 19.5], [4.341, 9.486, 23.639], [2.528, 6.998, 19.399], [6.09, 9.803, 21.819], [6.088, 1.83, 21.63], [9.591, 9.803, 21.818], [8.624, 2.857, 14.994], [7.835, 6.131, 19.925], [4.437, 4.356, 17.731], [2.589, 8.336, 23.21], [4.336, 7.046, 23.577], [9.907, 0.648, 17.88], [9.591, 3.086, 23.212], [0.929, 2.382, 15.626], [4.34, 5.671, 22.109], [7.842, 4.237, 23.64], [7.842, 7.044, 23.58], [4.341, 1.796, 23.586], [9.763, 7.026, 19.514], [2.589, 4.555, 21.821], [1.638, 9.929, 15.283], [4.39, 0.693, 19.992], [9.591, 4.55, 21.817], [6.09, 3.086, 23.212], [9.591, 8.335, 23.21], [7.94, 0.669, 19.838], [0.84, 7.044, 23.583], [4.341, 0.424, 22.114], [2.584, 7.082, 21.625], [4.314, 5.849, 19.996], [0.841, 1.795, 23.585], [4.195, 8.276, 19.48], [9.619, 1.52, 15.898], [4.535, 9.862, 18.315], [2.592, 1.833, 21.631], [2.585, 0.368, 18.149], [9.702, 2.079, 19.454], [2.59, 3.088, 23.214], [6.106, 5.767, 17.955], [0.826, 0.663, 20.021], [2.634, 2.009, 19.436], [6.091, 4.554, 21.821], [6.091, 7.079, 21.627], [7.865, 4.584, 18.329], [6.483, 8.684, 18.388], [5.068, 0.866, 14.209], [7.912, 3.286, 19.848], [7.841, 0.421, 22.112], [0.839, 5.673, 22.109], [2.876, 5.673, 17.784], [4.294, 9.686, 16.403], [7.84, 1.794, 23.581], [0.841, 0.423, 22.112], [7.948, 0.232, 16.163], [7.842, 5.67, 22.11], [9.593, 7.079, 21.627], [6.09, 8.336, 23.209], [2.591, 9.807, 21.822], [9.379, 8.686, 18.384], [3.288, 4.724, 14.086], [0.862, 5.831, 19.913], [4.418, 3.183, 19.5], [2.77, 7.975, 15.837], [6.431, 2.665, 15.084], [6.047, 0.714, 18.022], [9.479, 5.775, 17.911], [4.572, 3.923, 15.774], [4.262, 0.992, 11.593], [0.396, 2.168, 12.573], [6.207, 9.519, 15.271], [3.012, 1.228, 15.837], [6.501, 1.736, 10.776], [7.512, 5.513, 12.216], [0.89, 4.389, 17.162]]}, "structure_after_r2SCAN": {"cell_angstrom": [10.5, 10.5, 29.0], "elements": "Si O Si O O O O O O Si O O O O Si Si O Si O Si O O O O Si O Si Si O O Si O O Si Si Si O O O Si O Si O O O Si Si Si Si O O O O O O O O O O O Si Si O O Si O O Si O O O O Hf O O O O O O O O O O O Hf Hf Hf O Hf O O O O O Hf Hf O O Hf O Hf O O O Hf O O O O Hf Hf O O Hf O O O O Hf Hf O O Hf Hf O O Hf O O Hf O O O Hf Hf O O O Hf O Hf O Hf O O Na O O Na La O O O O La Na La Na O La", "tags": "1110101011001010111000011000011000001001101011011110011011100010000111001111212221121112122211122121222212112221222121112112111221111221122122221111111111111111", "positions_angstrom": [[2.926, 8.658, 12.065], [10.436, 1.098, 10.539], [1.262, 6.641, 13.407], [9.895, 1.526, 6.289], [6.982, 2.888, 12.658], [2.95, 8.216, 5.567], [1.591, 5.465, 14.409], [3.954, 6.67, 8.991], [10.281, 0.146, 13.892], [0.892, 9.494, 14.01], [7.539, 0.433, 5.52], [5.524, 9.154, 5.492], [0.487, 6.411, 12.006], [8.316, 4.594, 7.932], [6.844, 9.107, 10.941], [4.426, 3.384, 8.814], [3.06, 2.688, 12.816], [7.188, 4.639, 9.061], [2.141, 2.298, 10.48], [0.412, 2.685, 6.832], [1.203, 8.597, 7.478], [1.874, 0.763, 8.456], [1.94, 2.366, 6.415], [6.913, 6.124, 9.676], [7.924, 6.396, 10.911], [10.326, 4.081, 6.267], [7.068, 9.426, 5.962], [8.041, 10.284, 8.561], [0.317, 2.795, 8.46], [3.111, 8.658, 10.438], [3.503, 2.263, 11.358], [9.375, 7.399, 7.512], [2.1, 6.208, 7.061], [9.219, 7.242, 5.895], [4.06, 9.236, 6.221], [2.875, 1.327, 7.266], [1.744, 9.651, 12.572], [3.12, 4.274, 8.486], [8.546, 5.795, 5.57], [7.97, 3.872, 11.892], [5.602, 8.57, 10.081], [1.636, 7.568, 6.288], [7.844, 7.941, 11.366], [5.764, 4.244, 8.461], [7.59, 3.65, 10.27], [5.043, 0.051, 12.683], [8.265, 1.59, 6.397], [4.226, 8.242, 9.278], [0.274, 6.575, 10.432], [4.563, 3.099, 10.413], [7.594, 10.245, 10.074], [0.289, 7.352, 5.362], [3.415, 0.221, 6.222], [9.314, 5.954, 10.221], [2.725, 7.218, 12.81], [9.588, 9.929, 8.226], [9.54, 3.716, 12.027], [6.513, 9.989, 12.252], [4.247, 9.159, 12.865], [7.849, 1.303, 7.976], [10.303, 8.498, 8.275], [2.657, 5.803, 8.536], [1.471, 5.873, 9.626], [7.112, 9.356, 7.594], [8.732, 4.411, 6.388], [4.313, 8.902, 7.772], [8.168, 8.371, 5.36], [0.954, 1.672, 9.489], [0.477, 7.918, 14.08], [0.108, 8.081, 9.812], [4.19, 2.051, 7.912], [7.878, 3.098, 5.896], [6.634, 1.804, 19.145], [9.741, 2.839, 17.267], [2.638, 8.003, 17.46], [1.403, 8.091, 19.591], [1.398, 3.941, 23.253], [3.366, 2.714, 17.239], [4.9, 3.941, 23.253], [1.399, 9.19, 23.254], [10.151, 1.532, 21.244], [6.889, 3.018, 17.409], [1.405, 2.841, 18.979], [8.399, 9.189, 23.253], [8.407, 9.827, 17.728], [1.367, 9.402, 18.112], [6.442, 6.793, 19.131], [4.901, 9.189, 23.254], [3.086, 6.768, 19.017], [6.65, 9.507, 21.434], [6.648, 1.534, 21.244], [10.151, 9.506, 21.433], [9.101, 2.585, 14.58], [8.39, 5.857, 19.558], [4.943, 4.156, 17.461], [3.149, 8.039, 22.824], [4.896, 6.749, 23.191], [10.382, 0.395, 17.577], [10.15, 2.79, 22.826], [1.312, 2.23, 15.27], [4.9, 5.374, 21.723], [8.402, 3.94, 23.254], [8.402, 6.748, 23.194], [4.901, 1.5, 23.201], [10.315, 6.769, 19.135], [3.149, 4.258, 21.435], [1.751, 9.808, 15.342], [4.923, 0.406, 19.622], [10.15, 4.254, 21.431], [6.65, 2.789, 22.827], [10.15, 8.039, 22.825], [8.449, 0.375, 19.492], [1.4, 6.748, 23.198], [4.901, 0.127, 21.728], [3.144, 6.785, 21.24], [4.869, 5.56, 19.578], [1.4, 1.499, 23.2], [4.763, 8.012, 19.136], [10.044, 1.327, 15.696], [5.031, 9.587, 17.913], [3.152, 1.537, 21.246], [3.128, 0.15, 17.782], [10.227, 1.81, 19.125], [3.15, 2.791, 22.828], [6.66, 5.513, 17.596], [1.375, 0.365, 19.632], [3.153, 1.745, 19.092], [6.651, 4.257, 21.436], [6.651, 6.782, 21.242], [8.389, 4.33, 18.003], [7.01, 8.407, 18.009], [5.249, 0.864, 14.011], [8.447, 3.014, 19.508], [8.401, 0.124, 21.726], [1.399, 5.376, 21.724], [3.385, 5.456, 17.403], [4.82, 9.454, 15.998], [8.4, 1.498, 23.196], [1.401, 0.127, 21.727], [8.375, 0.059, 15.876], [8.402, 5.374, 21.724], [10.153, 6.782, 21.242], [6.65, 8.039, 22.824], [3.151, 9.51, 21.437], [9.918, 8.414, 17.986], [3.713, 4.549, 13.88], [1.414, 5.571, 19.514], [4.931, 2.906, 19.171], [3.316, 7.9, 15.408], [6.874, 2.393, 14.957], [6.545, 0.445, 17.667], [10.001, 5.516, 17.542], [5.086, 3.768, 15.503], [4.362, 0.84, 11.432], [0.437, 2.193, 12.64], [6.74, 9.32, 14.84], [3.354, 1.09, 15.533], [6.57, 1.739, 10.701], [7.576, 5.464, 12.174], [1.391, 4.211, 16.806]]}, "run_times": ["melt and quench of 2 cells with the learned potential PET-MAD, 64 runs (160 atoms): 2,275 to 6,032 s each on 4 vCPUs (AMD EPYC, Intel Xeon).", "r²SCAN relaxation, 125 runs (160 atoms): 146 to 963 s each on 16 vCPUs (AMD EPYC, Intel Xeon).", "HSE06 single point, 4 runs (160 atoms): 442 to 851 s each on 16 vCPUs (AMD EPYC, Intel Xeon)."]}